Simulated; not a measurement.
{"formula": "WO3", "space_group": "P-42_1m", "property": "infrared spectrum", "method": {"name": "r²SCAN, from the harmonic vibrations at Γ and the Born charges", "program": "dft", "known_error": "In our tests of r²SCAN on 200 measured infrared and Raman lines of 41 crystals, half of the frequencies were within 1.6% and nine in ten within 7%, soft ones worst, but no intensity was compared with a measurement."}, "notes": ["By symmetry, the optical modes are 7A1 + 5B1, seen in Raman spectra alone; 6B2 + 11E, seen in both Raman and infrared spectra; and 5A2, seen in neither.", "The lines are at their harmonic, transverse frequencies, and a negative one is imaginary. Stability away from Γ wasn't calculated. Only some are described one by one, mostly the strongest. Intensities are areas, averaged over directions and for a mole of the formula as it's written. A relative one has the largest as 100, and is null where symmetry forbids the line. Brackets give the direction of the field that is absorbed. Only the main shares of the kinetic energy are given. A line with no motion named may still stretch bonds.", "The values leave out spin–orbit coupling.", "The remaining notes are on the crystal's structure and ground state.", "The gap in r²SCAN is typically 20 to 30% too narrow, by our tests."], "values": {"infrared_active_lines": 17, "strongest_line_cm-1": null, "as_calculated_for_the_unstable_structure": {"strongest_line_cm-1": 662, "its_intensity_km_per_mol": 4332, "total_intensity_km_per_mol": 9446, "highest_polar_longitudinal_frequency_cm-1": 1060, "lines": [{"frequency_cm-1": -55, "symmetry": "B1", "relative_intensity": null, "raman_active": true, "kinetic_energy": "O 99%"}, {"frequency_cm-1": 236, "symmetry": "E (⊥ c)", "relative_intensity": 5, "raman_active": true, "kinetic_energy": "W 55%, O 45%"}, {"frequency_cm-1": 240, "symmetry": "E (⊥ c)", "relative_intensity": 56, "raman_active": true, "kinetic_energy": "O 78%, W 22%"}, {"frequency_cm-1": 329, "symmetry": "B2 (∥ c)", "relative_intensity": 10, "raman_active": true, "kinetic_energy": "O 84%, W 16%"}, {"frequency_cm-1": 662, "symmetry": "E (⊥ c)", "relative_intensity": 100, "raman_active": true, "kinetic_energy": "O 98%", "motion": "stretches W–O"}, {"frequency_cm-1": 782, "symmetry": "B2 (∥ c)", "relative_intensity": 40, "raman_active": true, "kinetic_energy": "O 96%", "motion": "stretches W–O"}, {"frequency_cm-1": 784, "symmetry": "E (⊥ c)", "relative_intensity": 4, "raman_active": true, "kinetic_energy": "O 96%", "motion": "stretches W–O"}, {"frequency_cm-1": 1058, "symmetry": "B2 (∥ c)", "relative_intensity": 0, "raman_active": true, "kinetic_energy": "O 99%", "motion": "stretches W–O"}], "all_absorbing_lines_cm-1": [81, 232, 236, 240, 259, 290, 300, 324, 329, 332, 367, 417, 662, 782, 784, 1015, 1058], "their_relative_intensities": [0, 0, 5, 56, 0, 0, 1, 1, 10, 0, 0, 0, 100, 40, 4, 0, 0]}}, "structure": {"cell": {"a": 7.563, "c": 3.901}, "sites": [["W", "4e", 0.2309, 0.7309, 0.0598], ["O", "4e", 0.2438, 0.7438, 0.5093], ["O", "8f", 0.0057, 0.2509, 0.005]], "relaxed_in": "r²SCAN", "starting_structure": "a calculated one from the Materials Project"}, "ground_state": {"method": "r²SCAN", "program": "dft", "energy_above_hull_meV_per_atom": 0, "magnetic_order": "none"}, "notes_on_the_results": {"notes": ["No line or strength counts as a value, since the structure is unstable.", "The Born charges, as means over directions and each element's atoms, are 8.71 for W and −2.90 for O.", "An imaginary frequency means that in r²SCAN the crystal would distort along that vibration. Moving the atoms along the vibration at 55i cm⁻¹ would lower the space group to P2_12_12."]}, "run_times": {"this_property": ["r²SCAN DFPT Γ-point phonons, permittivity and Born charges with their ground state (16 atoms, 72 k-points, 360-point k-mesh for the field's response in a reduced basis): 3.1 min on 16 vCPUs (AMD EPYC)."]}}